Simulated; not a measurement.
{"formula": "NaPb2LaBr8", "space_group": "P2/m", "property": "effective masses", "method": {"name": "r²SCAN+rVV10 without spin–orbit coupling or phonons, as the bare bands' conductivity masses, averaged over each edge's carriers at 300 K", "program": "The DFT code and BoltzTraP2 26.3.1", "known_error": "Without spin–orbit coupling, masses in compounds of Tl, Pb, Bi, Po or At can be far off, and in our tests on two lead chalcogenides were about four times the measured ones or more."}, "notes": ["A carrier's mass is the harmonic mean over directions.", "The distance to the next band is the least at one k-point, among the states within 0.1 eV of the edge.", "Spin–orbit coupling on its heavy atoms can change the masses markedly.", "Coordinates of k are in the reciprocal axes of the conventional cell.", "The remaining notes are on the crystal's structure and ground state.", "Without spin–orbit coupling, the gap in r²SCAN+rVV10 of a halide of Tl or Pb is typically about 10% too narrow.", "With spin–orbit coupling a gap in r²SCAN+rVV10 is usually too narrow, so it needn't be nearer the real one than the gap without."], "caution": "Some of these results are doubtful; see the notes after them.", "structure": {"cell": {"a": 6.716, "b": 8.85, "c": 7.096, "beta": 90.36}, "sites": [["Na", "1a", 0, 0, 0], ["Pb", "2l", 0.5, 0.238, 0.5], ["La", "1b", 0, 0.5, 0], ["Br", "2m", 0.2456, 0, 0.6551], ["Br", "2n", 0.238, 0.5, 0.6523], ["Br", "4o", 0.2475, 0.2511, 0.1451]], "relaxed_in": "r²SCAN+rVV10", "starting_structure": "a calculated one from the Alexandria database"}, "values": {"electron_mass_mₑ": 2.4, "electron_masses_by_direction_mₑ": {"along b": 1.2, "at 3° from c": 3.4, "at 3° from the normal to the bc plane": 12}, "electron_density_of_states_mass_mₑ": 3.8, "effective_density_of_conduction_states_at_300_K_per_cm3": 1.9e+20, "conduction_bottom_at": "near k = (0.31, 0, −0.02)", "distance_to_the_next_conduction_band_eV": 0.01, "hole_mass_mₑ": 1.5, "hole_masses_by_direction_mₑ": {"at 14° from the normal to the ab plane": 0.73, "at 14° from a": 1.7, "along b": 13}, "hole_density_of_states_mass_mₑ": 2.5, "effective_density_of_valence_states_at_300_K_per_cm3": 1e+20, "valence_top_at": "zone-boundary point k = (0.5, 0, 0)", "distance_to_the_next_valence_band_eV": 0.04}, "ground_state": {"method": "r²SCAN+rVV10", "program": "dft", "energy_above_hull_meV_per_atom": 65, "magnetic_order": "none"}, "notes_on_the_results": {"notes": ["HSE06 puts the conduction bottom at zone-boundary point k = (0, 0, 0.5), so the electrons' masses may differ from these."]}, "run_times": {"this_property": ["r²SCAN+rVV10 single point with band energies, 6 runs (12 atoms, 24 k-points): from 8 s (bands at 40 k-points) to 35 s (bands at 320 k-points) on 16 vCPUs (Intel Xeon), summing to 2.1 min.", "r²SCAN+rVV10 single point with band energies (12 atoms, 24 k-points, bands at 2 k-points): 11 s on 4 vCPUs (Intel Xeon).", "BoltzTraP2, band interpolation and Boltzmann transport (12 atoms, 11 bands, 663 irreducible k-points): 22 s on 4 vCPUs (Intel Xeon).", "Together these used 35 vCPU-minutes."]}}